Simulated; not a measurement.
{"formula": "CsRb2TeF", "space_group": "P4/mmm", "property": "Bader charges", "method": {"name": "r²SCAN+rVV10, with Bader's analysis of the density", "program": "our DFT code", "known_error": "In our tests on over 100 crystals, our DFT code's and VASP's mean charges of an element differed by 0.01 e in the median, and by about 0.3 e at most, in perchlorates, where our DFT code's match a calculation with all the electrons."}, "notes": ["A Bader charge is not an oxidation state: in a salt it's usually smaller, and in an alloy it also counts how the atoms share the space.", "Our own script averages the atoms' charges, and gives any maximum of the density on a bond between two like atoms of a non-metal or metalloid to those atoms.", "The values leave out spin–orbit coupling.", "The remaining notes are on the crystal's structure and ground state.", "The gap in r²SCAN+rVV10 is typically 20 to 30% too narrow, by our tests.", "With spin–orbit coupling a gap in r²SCAN+rVV10 is usually too narrow, so it needn't be nearer the real one than the gap without."], "values": {"mean_charges_e": {"Cs": 0.76, "Rb": 0.81, "Te": -1.49, "F": -0.88}, "mean_basin_volumes_Å3": {"Cs": 36.3, "Rb": 28.8, "Te": 64.2, "F": 16.2}}, "structure": {"cell": {"a": 5.55, "c": 5.658}, "sites": [["Cs", "1a", 0, 0, 0], ["Rb", "2e", 0, 0.5, 0.5], ["Te", "1c", 0.5, 0.5, 0], ["F", "1b", 0, 0, 0.5]], "relaxed_in": "r²SCAN+rVV10", "starting_structure": "a calculated one from the Alexandria database"}, "ground_state": {"method": "r²SCAN+rVV10", "program": "our DFT code", "energy_above_hull_meV_per_atom": 14, "magnetic_order": "none"}, "run_times": {"this_property": ["Our DFT code, r²SCAN+rVV10 single point with Bader charges (5 atoms, 250 k-points): 11 s on 4 vCPUs (Intel Xeon)."]}}